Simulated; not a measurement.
{"material": "amorphous ZnSnO₃", "defect": "interstitial Na", "method": "These results are calculated by density functional theory, in the hybrid HSE06 unless a key names another functional. The film is modelled by 6 periodic cells, with no surface, which were chosen from 8 for a low energy and a wide gap. First the learned potential PET-MAD-S 1.6 quenched them from the melt at about 60 K/ps, with springs to keep hot anions from pairing. r²SCAN then aged each by keeping whichever of over 100 local disturbances lowered it, and r²SCAN+rVV10 relaxed it to zero stress. Plain r²SCAN then relaxed its atoms once more. Each site is a random hollow of a cell. The film only relaxes about the defect, and isn't melted or annealed with it, so an impurity that was there during growth may be bonded otherwise. The search can move the defect by a bond or more, and to another place at each charge. Our plane-wave PAW DFT code relaxed each charge at fixed volume and spin, first in r²SCAN (500 eV) from distorted starts and from the neighbouring charges' structures, and then in HSE06 (450 eV) from the best of those, at the k-point (¼, ¼, ¼), with Γ too for the band edges. Spin–orbit coupling and zero-point motion are left out. Charged cells have Kumagai and Oba's correction, and vertical levels that of Gake et al., both in our own code, with the film's dielectric constants from perturbation theory in r²SCAN, at Γ in one to three of its cells.", "known_error": "In our tests, mostly on vacancies, H and main-group guests in oxides and nitrides, a site's thermodynamic level in HSE06 moved by 0.05 eV in VASP at the same structures (root mean square), by 0.2 in a cell four times as large, and by 0.2 with 60% more starts, which moved a mean of six sites by 0.1. Most hardly moved, and a few by 1 eV or more. Those starts moved HSE06's vertical levels by 0.4 eV, and formation energies in both HSE06 and r²SCAN by 0.2, apart from two sites in Si₃N₄. Where we compared them, HSE06's gaps of such cells lay from about 1.5 eV under measured ones (SiO₂ and AlN) to about 1 over (Nb₂O₅), so whether a level near an edge is in a real film's gap isn't settled.", "check_against_measurements": "In HSE06, eleven vertical levels in amorphous oxides were 0.9 eV from measured absorption, photoemission and detrapping energies (root mean square), which misses our bar of 0.6, though an absorption also has the attraction that these leave out. The error in a change was 1.2 eV, against 2.1 for predicting none. HSE06's thermodynamic levels in two silicate glasses failed against redox potentials in melts: under 80% of pairs were in order, and changes were worse than predicting none. A melt compensates each charge and these cells don't, and the errors follow the defect's charge, by about 1 eV for each unit.", "definitions": "A level is the Fermi level at which two relaxed charges are equal in energy, whatever barrier lies between them. A vertical level keeps the atoms of its first charge, and has no attraction between electron and hole. Each method's edges are its own highest filled and lowest empty levels of the same cell with nothing added. They can be tail states, and they and the film's own traps can lie on the miscoordinated atoms that a fast quench leaves. U is the level at which a charge gains an electron less that at which it loses one. It is given only at sites where every carrier is on or beside the defect, and the spin on the Na changes in both steps with no bond between anions made or broken, so its mean needn't be the difference of the mean levels. A carrier counts as spread if under about half of it lies in a sphere of 15 atoms' volume. So small a cell can't hold a shallow, hydrogen-like state. A state with no unpaired electron is spin-restricted. Each method has its own state of each charge, which is the lowest that it found, except that one with a spread carrier has to be 0.7 eV lower to count, and one with a carrier trapped elsewhere 0.5 eV. Charges that weren't tried can be lower, as the film itself can trap further carriers. A bond is any contact within 0.45 Å of the covalent radii's sum that no third atom bridges at over 80°. Formation energies have the Fermi level at the method's own valence edge, and exchange atoms with bcc Na. They leave out what the glass itself gained, where undoing the defect shows a gain. If the Na held all the change, its formal valence would be the charge. An atom's spin or share is that in its Voronoi cell.", "charges_tried": ["+1", "0"], "site": "5 of 6", "place_angstrom": [6.32, 8.01, 2.12], "the_host_cells_atoms_by_number_of_bonds_in_r2scan": {"O": {"3": 44, "4": 19}, "Sn": {"5": 6, "6": 15}, "Zn": {"3": 1, "4": 15, "5": 5}}, "structure_before_relaxing_made_from_the_r2scan_host": {"lattice_angstrom": [[10.829, -0.054, -0.116], [-0.051, 10.991, 0.168], [-0.115, 0.17, 10.831]], "positions_angstrom": {"O1": [5.59, 1.34, 6.99], "O2": [10.02, 7.13, 3.83], "O3": [5.53, 1.42, 10.45], "O4": [0.97, 8.15, 5.74], "O5": [3.1, 6.61, 8.19], "O6": [7.96, 2.64, 5.92], "O7": [8.58, 5.85, 9.74], "O8": [3.0, 1.12, 8.79], "O9": [9.78, 3.94, 2.46], "O10": [4.75, 8.95, 3.37], "O11": [2.29, 5.01, 5.63], "O12": [2.45, 0.02, 1.31], "O13": [3.14, 5.42, 10.56], "O14": [0.18, 4.65, 10.52], "O15": [4.3, 9.68, 7.27], "O16": [6.32, 9.38, 0.71], "O17": [3.99, 10.98, 5.03], "O18": [1.65, 11.0, 6.86], "O19": [8.86, 8.48, 10.56], "O20": [10.04, 9.82, 4.89], "O21": [0.06, 1.63, 1.02], "O22": [8.53, 11.06, 10.57], "O23": [6.7, 10.26, 5.08], "O24": [7.37, 0.75, 2.51], "O25": [5.36, 3.75, 1.13], "O26": [0.18, 2.15, 6.53], "O27": [10.34, 6.23, 1.42], "O28": [4.1, 4.98, 3.24], "O29": [10.47, 1.85, 9.08], "O30": [9.43, 8.11, 7.89], "O31": [7.02, 9.9, 8.58], "O32": [8.67, 6.55, 5.96], "O33": [-0.08, 9.27, 1.86], "O34": [9.08, 0.14, 7.23], "O35": [9.76, 4.13, 7.56], "O36": [1.73, 3.93, 8.41], "O37": [1.72, 7.09, 3.13], "O38": [7.68, 6.02, 1.39], "O39": [1.74, 1.89, 4.02], "O40": [0.34, 10.25, 9.75], "O41": [8.08, 3.14, 0.38], "O42": [8.03, 9.15, 2.89], "O43": [6.97, 3.7, 3.3], "O44": [9.81, 1.39, 3.95], "O45": [5.64, 7.29, 9.68], "O46": [4.26, 2.4, 3.42], "O47": [1.15, 7.55, 10.08], "O48": [1.65, 4.16, 2.46], "O49": [5.39, 4.43, 5.74], "O50": [2.81, 2.67, 11.07], "O51": [6.69, 6.54, 3.9], "O52": [7.55, 2.42, 8.59], "O53": [7.12, 5.17, 7.52], "O54": [5.1, 3.88, 8.73], "O55": [4.78, 6.73, 1.62], "O56": [3.26, 2.58, 6.41], "O57": [4.83, 0.5, 1.97], "O58": [1.57, 10.34, 3.98], "O59": [0.53, 6.11, 7.54], "O60": [10.59, 4.4, 4.78], "O61": [3.67, 9.74, 10.33], "O62": [3.77, 7.46, 5.21], "O63": [6.07, 7.85, 6.53], "Sn64": [9.12, 9.78, 8.98], "Sn65": [6.37, 3.23, 7.13], "Sn66": [3.69, 0.75, 10.75], "Sn67": [3.3, 4.15, 1.37], "Sn68": [0.3, 5.53, 3.24], "Sn69": [3.69, 3.75, 4.83], "Sn70": [9.11, 6.01, 7.84], "Sn71": [0.68, 4.13, 6.64], "Sn72": [3.1, 0.59, 3.19], "Sn73": [9.31, 4.73, 0.6], "Sn74": [6.05, 5.35, 2.4], "Sn75": [2.3, 6.93, 6.41], "Sn76": [0.51, 0.6, 5.14], "Sn77": [6.04, 2.21, 2.37], "Sn78": [6.69, 6.14, 5.83], "Sn79": [0.55, 8.67, 3.74], "Sn80": [3.68, 0.59, 6.79], "Sn81": [4.95, 9.14, 5.39], "Sn82": [1.51, 5.75, 9.39], "Sn83": [6.21, 10.0, 2.59], "Sn84": [9.23, 2.17, 7.5], "Zn85": [6.58, 10.94, 10.15], "Zn86": [8.8, 9.61, 1.2], "Zn87": [7.02, 11.01, 6.89], "Zn88": [3.4, 3.05, 8.45], "Zn89": [4.63, 5.74, 9.18], "Zn90": [8.48, 10.83, 4.2], "Zn91": [3.67, 7.14, 3.21], "Zn92": [6.38, 3.17, 10.1], "Zn93": [0.3, 2.49, 2.72], "Zn94": [9.81, 8.19, 5.99], "Zn95": [5.59, 8.6, 8.3], "Zn96": [10.76, 7.73, 0.39], "Zn97": [8.34, 7.21, 2.96], "Zn98": [9.13, 1.87, 10.69], "Zn99": [0.98, 0.76, 8.34], "Zn100": [8.88, 3.23, 4.21], "Zn101": [0.57, 10.82, 0.89], "Zn102": [7.39, 7.23, 10.49], "Zn103": [1.99, 9.17, 9.72], "Zn104": [4.83, 8.13, 0.33], "Zn105": [0.9, 2.86, 10.41], "Na106": [6.32, 8.01, 2.12]}}, "gap_in_hse06_ev": 2.44, "gap_in_r2scan_ev": 1.25, "levels": [{"charges": "+1/0", "above_valence_edge_in_hse06_ev": null, "below_conduction_edge_in_hse06_ev": null, "notes_on_hse06": ["Here there is no value, as a carrier is spread over the cell at charge 0."]}], "states_in_hse06": [{"charge": "+1", "unpaired_electrons": 0, "lowest_of_the_charges_tried_at_fermi_levels": "throughout the gap", "formation_energy_in_r2scan_ev": -2.71, "correction_included_in_hse06_ev": 0.19, "bonds_of_the_added_Na": "O at 2.20, O at 2.20, O at 2.27, O at 2.29, O at 2.31 Å", "unpaired_electrons_tried_in_either_method": [0], "starts": {"HSE06": 1, "r²SCAN": 7}, "largest_force_ev_per_angstrom": 0.015, "relaxed_positions_of_atoms_that_moved_over_0.15_angstrom": {"O2": [10.16, 7.22, 3.97], "O4": [1.44, 8.33, 5.72], "O7": [8.72, 5.96, 9.55], "O15": [4.15, 9.6, 7.38], "O16": [6.47, 9.31, 1.03], "O17": [3.78, 10.8, 5.17], "O18": [1.45, 10.92, 6.93], "O20": [10.12, 9.9, 5.04], "O23": [6.55, 10.07, 5.13], "O25": [5.34, 3.61, 1.19], "O27": [10.21, 6.3, 1.42], "O28": [4.07, 4.72, 3.22], "O30": [9.67, 8.33, 7.82], "O32": [8.38, 6.8, 5.94], "O38": [7.51, 5.77, 1.09], "O39": [1.99, 2.03, 4.04], "O42": [8.17, 9.24, 3.17], "O44": [10.03, 1.54, 3.86], "O46": [4.54, 2.12, 3.77], "O48": [1.59, 4.25, 2.36], "O49": [5.25, 4.33, 5.77], "O53": [7.13, 5.12, 7.37], "O55": [4.71, 6.57, 1.64], "O56": [3.17, 2.45, 6.49], "O58": [1.47, 10.52, 3.91], "O61": [3.76, 9.74, 10.47], "O62": [3.93, 7.16, 5.2], "O63": [5.94, 7.8, 6.65], "Sn69": [3.6, 3.53, 4.83], "Sn70": [9.13, 6.15, 7.64], "Sn75": [2.39, 6.76, 6.37], "Sn76": [0.65, 0.81, 5.11], "Sn78": [6.43, 6.1, 5.8], "Sn81": [4.8, 9.03, 5.49], "Sn83": [6.27, 9.97, 2.93], "Zn85": [6.57, 10.81, 10.35], "Zn86": [8.73, 9.5, 1.28], "Zn90": [8.82, 11.04, 3.91], "Zn93": [0.36, 2.64, 2.61], "Zn94": [11.03, 9.15, 6.76], "Zn97": [8.77, 8.37, 4.97], "Zn102": [7.4, 7.15, 10.36], "Zn103": [2.08, 9.18, 9.88], "Zn104": [4.95, 8.12, 0.51], "Na106": [8.41, 7.05, 2.63]}}, {"charge": "0", "unpaired_electrons": 1, "carriers": "some spread over the cell", "bonds_of_the_added_Na": "O at 2.19, O at 2.20, O at 2.26, O at 2.29, O at 2.31 Å", "atoms_with_most_spin": [{"atom": "Sn77", "spin": 0.03, "from_the_added_atom_angstrom": 5.4, "bonds": "O at 1.97, O at 1.98, O at 2.01, O at 2.06, O at 2.13 Å"}], "unpaired_electrons_tried_in_either_method": [1], "starts": {"HSE06": 2, "r²SCAN": 21}, "largest_force_ev_per_angstrom": 0.017, "relaxed_positions_of_atoms_that_moved_over_0.15_angstrom": {"O2": [10.16, 7.23, 3.97], "O4": [1.44, 8.33, 5.71], "O7": [8.72, 5.96, 9.56], "O15": [4.15, 9.59, 7.38], "O16": [6.48, 9.31, 1.02], "O17": [3.79, 10.81, 5.17], "O18": [1.45, 10.91, 6.93], "O20": [10.11, 9.9, 5.04], "O23": [6.56, 10.08, 5.12], "O28": [4.08, 4.73, 3.21], "O30": [9.67, 8.33, 7.82], "O32": [8.38, 6.79, 5.93], "O38": [7.51, 5.77, 1.1], "O39": [1.99, 2.04, 4.04], "O42": [8.17, 9.23, 3.17], "O44": [10.02, 1.55, 3.87], "O46": [4.55, 2.13, 3.75], "O49": [5.25, 4.33, 5.76], "O53": [7.13, 5.13, 7.37], "O55": [4.71, 6.59, 1.63], "O56": [3.18, 2.45, 6.49], "O58": [1.47, 10.52, 3.9], "O61": [3.77, 9.74, 10.45], "O62": [3.95, 7.16, 5.21], "O63": [5.96, 7.81, 6.65], "Sn69": [3.6, 3.54, 4.82], "Sn70": [9.13, 6.15, 7.65], "Sn75": [2.4, 6.77, 6.37], "Sn76": [0.65, 0.81, 5.11], "Sn78": [6.42, 6.1, 5.8], "Sn81": [4.82, 9.03, 5.49], "Sn83": [6.27, 9.97, 2.91], "Zn85": [6.57, 10.81, 10.34], "Zn90": [8.79, 11.04, 3.95], "Zn93": [0.36, 2.64, 2.62], "Zn94": [11.03, 9.16, 6.76], "Zn97": [8.77, 8.37, 4.97], "Zn103": [2.08, 9.19, 9.85], "Zn104": [4.95, 8.12, 0.5], "Na106": [8.42, 7.05, 2.63]}}]}